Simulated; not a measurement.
{"formula": "RaSr2Mn2Si4O14", "space_group": "C2", "property": "effective masses", "method": {"name": "r²SCAN+U without spin–orbit coupling or phonons, as the bare bands' conductivity masses, averaged over each edge's carriers at 300 K", "program": "The DFT code and BoltzTraP2 26.3.1"}, "notes": ["A carrier's mass is the harmonic mean over directions.", "The distance to the next band is the least at one k-point, among the states within 0.1 eV of the edge.", "A density-of-states mass is that of one band with both spins which would hold as many carriers.", "The moments are held in their order, which a real crystal may have lost at 300 K. Another order, even of nearly the same energy, can halve or double a heavy mass.", "Values are capped at 50 mₑ. A heavier mass is only rough, and the interpolation's noise can make it far too light.", "These masses can depend strongly on the U, and with the same U two codes differed by a quarter in one of our tests. Real carriers in such a crystal may hop as small polarons, which are left out.", "Coordinates of k are in the reciprocal axes of the conventional cell.", "The remaining notes are on the crystal's structure and ground state.", "Nearly all the compounds of Ra from which the hull is built are copies of like elements' compounds, so a missing competing phase is likelier than usual.", "In our tests on oxides, the gap in r²SCAN with a U missed measured ones by 0.5 eV on average, and was about as often too wide as too narrow.", "r²SCAN+U can choose the wrong magnetic order, or give one to a crystal that really has none."], "caution": "Some of these results are doubtful; see the notes after them.", "values": {"electron_mass_mₑ": 6.3, "electron_masses_by_direction_mₑ": {"at 2° from c": 3.1, "along b": 7.9, "at 2° from the normal to the bc plane": 47}, "electron_density_of_states_mass_mₑ": 3.6, "effective_density_of_conduction_states_at_300_K_per_cm3": 1.7e+20, "conduction_bottom_at": "zone-boundary point k = (0, 0, 0.5)", "distance_to_the_next_conduction_band_of_its_spin_eV": 0.65, "distance_to_the_conduction_bottom_of_the_other_spin_eV": 1.84, "hole_mass_mₑ": 14, "hole_masses_by_direction_mₑ": {"at 4° from c": 5.2, "along b": "over 50", "at 4° from the normal to the bc plane": "over 50"}, "hole_density_of_states_mass_mₑ": 12, "effective_density_of_valence_states_at_300_K_per_cm3": 1.1e+21, "valence_top_at": "near k = (0.37, 0.42, −0.35)", "distance_to_the_next_valence_band_of_its_spin_eV": 0.06, "distance_to_the_valence_top_of_the_other_spin_eV": 0.67}, "structure": {"cell": {"a": 14.767, "b": 7.817, "c": 5.181, "beta": 93.19}, "sites": [["Ra", "2a", 0, -0.0007, 0], ["Sr", "4c", 0.2032, 0.3218, 0.9811], ["Mn", "2a", 0, 0.5256, 0], ["Mn", "2b", 0, 0.3348, 0.5], ["Si", "4c", 0.1312, 0.6492, 0.4616], ["Si", "4c", 0.1756, 0.0272, 0.5116], ["O", "4c", 0.0593, 0.35, 0.1927], ["O", "4c", 0.0631, 0.6985, 0.2202], ["O", "4c", 0.0987, 0.1452, 0.6274], ["O", "4c", 0.0986, 0.5116, 0.6685], ["O", "4c", 0.1621, 0.8279, 0.6192], ["O", "4c", 0.1872, 0.0319, 0.2078], ["O", "4c", 0.2268, 0.5836, 0.3306]], "relaxed_in": "r²SCAN+U (U = 1.7 eV on Mn)", "starting_structure": "a guess, made by putting other elements into another crystal's structure, with its cell estimated from like compounds, by learned potentials and a fit to DFT's volumes"}, "ground_state": {"method": "r²SCAN+U", "program": "dft", "energy_above_hull_meV_per_atom": 0, "magnetic_order": "ferromagnetic", "kind_of_order_is_decided_in_this_method": false}, "notes_on_the_results": {"notes": ["The valence band comes within 0.02 eV of its top at a point near k = (0, 0.56, 0.33) too.", "Holes, whose edge lies at a point near k = (0.37, 0.42, −0.35): 5.19 mₑ at 4° from c, 52 along b and 110 at 4° from the normal to the bc plane, with a harmonic mean of 13.6. Their band comes within 0.02 eV of that edge at a point near k = (0, 0.56, 0.33). Their density-of-states mass, that of one band with both spins which would hold as many carriers as all their valleys do, is 12.2 mₑ. At the edge's own wavevector, the next band of its spin lies 0.25 eV lower. Among the states within 0.1 eV of the edge, that vertical distance falls to about 0.06 eV. The other spin's edge lies about 0.67 eV lower.", "The gap of these bands, 2.03 eV, is well under HSE06's, 3.52, but HSE06 can overstate the gaps of such compounds, so either may be the nearer.", "The remaining notes are on the crystal's structure and ground state.", "The magnetic order is undecided, since the lowest states are too close to rank with confidence."], "on_the_method": {"known_error": "We have no test on magnets or on bands as narrow as its electrons' and holes', whose masses depend strongly on the functional and the U, and whose real carriers often hop as small polarons."}}, "run_times": {"this_property": ["r²SCAN+U single point with band energies, 5 runs (23 atoms, 240 k-points, spin-polarised): from 2.9 min (bands at 60 k-points) to 6.8 min (bands at 320 k-points) on 16 vCPUs (Intel Xeon), summing to 25 min.", "BoltzTraP2, band interpolation and Boltzmann transport (23 atoms, 4 bands, 323 irreducible k-points): 2 s on 4 vCPUs (AMD EPYC).", "Together these used 6.7 vCPU-hours."]}}